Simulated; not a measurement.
{"formula": "Ba3Sr6Ag", "space_group": "P2_1/m", "property": "orbital make-up of the electronic states", "method": {"name": "r²SCAN, with Löwdin's projections of the states", "program": "our DFT code", "known_error": "In our tests on 61 crystals, our DFT code and VASP agreed within 0.05 eV on a centre and 1 point on a share nine times in ten, but another choice of orbitals often changes a share by 10 to 60% of itself, and typically moves a centre by 0.1 eV, or by 0.3 for an early metal's d and 0.7 for a metal's p."}, "notes": ["Our DFT code projects the states on free atoms' orbitals, made orthogonal by Löwdin's method, and our own script averages over energy, so counts and shares are approximate.", "A shell's centre is the mean energy of the middle 80% of its filled states, over all its element's atoms, and its marks are the means around their 10% and 90% points. Its count includes its share of the bonds, so a formally empty shell has one too.", "Energies are from the Fermi level, and states are counted down to −12 eV, or −17 for Ba 5p. A shell may have gaps between its marks, so its centre is a mean and needn't be a level. Weight in a distant band can pull a mark far out, and the centre too.", "Densities of states are of both spins, and are converged to about 5%, except beside narrow peaks and in dips. Those at the Fermi level are averaged over about 0.1 eV, so beside a steep edge they take in its tail.", "The rest of the states lies in shells that aren't named, such as most elements' outer s, or in no orbital, as between the atoms. Most metals' empty p shells aren't projected on, so their neighbours' counts and shares take in part of that weight.", "The empty d shells of Ba and Sr are projected on for the shares, and not for the counts.", "The d shells of Ba and Sr are wide enough to take in part of the neighbours' states, so their weight at the Fermi level can be too high.", "These states are calculated without spin–orbit coupling, which would split Ba 5p."], "caution": "The crystal's structure or ground state is in some doubt; see the notes after the results.", "values": {"filled_shells": {"Ba 5p": {"electrons_per_atom": 6.0, "centre_eV": -14.71, "lower_mark_eV": -14.9, "upper_mark_eV": -14.5}, "Ag 4d": {"electrons_per_atom": 9.9, "centre_eV": -4.88, "lower_mark_eV": -4.9, "upper_mark_eV": -4.8}}, "states_at_the_fermi_level_per_eV_per_atom": 0.79, "mean_states_per_eV_per_atom_in_ranges_from_the_fermi_level": {"−1.5 to 0 eV": 0.86, "−0.3 to 0 eV": 0.96, "0 to 0.3 eV": 0.96, "0 to 1.5 eV": 1.49}, "shares_at_the_fermi_level_percent": {"Sr 4d": 46, "Ba 5d": 35, "the rest": 19}, "states_at_the_fermi_level_per_eV_per_atom_of_its_element": {"Ba 5d": 0.92, "Sr 4d": 0.6, "Ag 4d": 0.019}}, "structure": {"cell": {"a": 14.684, "b": 4.309, "c": 18.495, "beta": 111.86}, "sites": [["Ba", "2e", 0.0215, 0.25, 0.1731], ["Ba", "2e", 0.5644, 0.25, 0.9232], ["Ba", "2e", 0.6243, 0.25, 0.4956], ["Sr", "2e", 0.1385, 0.25, 0.5752], ["Sr", "2e", 0.2309, 0.25, 0.8512], ["Sr", "2e", 0.3338, 0.25, 0.2731], ["Sr", "2e", 0.6321, 0.25, 0.2727], ["Sr", "2e", 0.8498, 0.25, 0.9546], ["Sr", "2e", 0.9118, 0.25, 0.6338], ["Ag", "2e", 0.8919, 0.25, 0.2968]], "relaxed_in": "r²SCAN", "starting_structure": "a calculated one from the Alexandria database"}, "ground_state": {"method": "r²SCAN", "program": "our DFT code", "energy_above_hull_meV_per_atom": 69, "magnetic_order": "antiferromagnetic"}, "notes_on_the_results": {"notes": ["Within 1.5 eV of the Fermi level the density of states, per eV and atom and averaged over about 0.1 eV, is highest (1.87) at the upper end of that range. Within 1.5 eV of the Fermi level it is lowest (0.58) at the lower end of that range.", "The remaining notes are on the crystal's structure and ground state.", "DFT often gives a metal weak moments that the real one lacks, so this one's may not be real."]}, "run_times": {"this_property": ["Our DFT code, r²SCAN single point with density of states, with its SCF unconverged, 2 runs (40 atoms, 72 k-points, 180-point k-mesh for the density of states, spin-polarised): 24 to 31 min each on 32 vCPUs (Intel Xeon).", "Our DFT code, r²SCAN single point with density of states, 2 runs (40 atoms, 72 k-points, 180-point k-mesh for the density of states, spin-polarised): 61 to 74 min each on 32 vCPUs (Intel Xeon).", "Together these used 102 vCPU-hours.", "Of these, the runs added for the analysis of the shells (methods run: r²SCAN) used 56 vCPU-hours.", "Of these, the runs added for the analysis of the Fermi level (methods run: r²SCAN) used 45 vCPU-hours.", "A calculation may also rest on runs that weren't added for it."]}}